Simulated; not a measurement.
{"formula": "CaCu2F8", "space_group": "I422", "property": "second-order optical susceptibility", "method": {"name": "the symmetry of the structure as r²SCAN relaxed it, within 0.03 Å", "program": "dft", "known_error": "It is exact for that structure, but the relaxation can lose a weak distortion, and can't find one that the starting structure's symmetry forbids."}, "notes": ["It is zero at low frequency, since the point group allows only d₁₄ = −d₂₅, which Kleinman's symmetry forbids there. At higher frequencies d₁₄ needn't be zero.", "The remaining notes are on the crystal's structure and ground state.", "In our tests on oxides and fluorides of Cu or Ag that is beyond divalent, the gap in r²SCAN was typically 45 to 65% narrower than HSE06's, which may itself be too wide."], "structure": {"cell": {"a": 5.328, "c": 10.213}, "sites": [["Ca", "2a", 0, 0, 0], ["Cu", "4d", 0, 0.5, 0.25], ["F", "16k", 0.1607, 0.327, 0.8698]], "relaxed_in": "r²SCAN", "starting_structure": "a calculated one from the Alexandria database"}, "values": {"powder_d_pm_per_V": 0.0, "largest_d_with_pump_and_harmonic_polarised_alike_pm_per_V": 0.0}, "ground_state": {"method": "r²SCAN", "program": "dft", "energy_above_hull_meV_per_atom": 75, "magnetic_order": "none"}, "notes_on_the_results": {"notes": ["The remaining notes are on the crystal's structure and ground state.", "The crystal's relaxation began in space group I222 with 11 atoms in the primitive cell, and ended within 0.03 Å of the higher symmetry of space group I422."]}}